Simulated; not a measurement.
{"formula": "SrAg3Au", "space_group": "I4mm", "property": "plasma frequency and Fermi velocity", "method": {"name": "r²SCAN", "program": "The DFT code and BoltzTraP2 26.3.1", "known_error": "In our tests on 28 metals, its plasma frequencies missed the measured ones by 13% in the median and were mostly too high, most of all in the magnets Fe and FeSn, at 1.7 and 2.6 times the measured."}, "notes": ["BoltzTraP2 interpolated the bands from 525 irreducible k-points. The sums over the Fermi surface are at 300 K, without spin–orbit coupling. The plasma frequency is Drude's, unscreened. All electrons are taken to have one mean free path λ, which isn't calculated. Correlations that make electrons heavier are left out."], "structure": {"cell": {"a": 4.241, "c": 12.711}, "sites": [["Sr", "2a", 0, 0, 0], ["Ag", "2a", 0, 0, 0.3828], ["Ag", "4b", 0, 0.5, 0.2417], ["Au", "2a", 0, 0, 0.5955]], "relaxed_in": "r²SCAN", "starting_structure": "a calculated one from the Alexandria database"}, "values": {"plasma_frequency_eV": 5.26, "rms_fermi_velocity_1e5_m_per_s": 7.79, "resistivity_times_mean_free_path_1e-16_ohm_m2": 15.4, "lowest_plasma_frequency_eV": 4.86, "highest_plasma_frequency_eV": 5.98, "resistivity_times_mean_free_path_along_best_axis_1e-16_ohm_m2": 11.8, "resistivity_times_mean_free_path_along_worst_axis_1e-16_ohm_m2": 18.1}, "ground_state": {"method": "r²SCAN", "program": "dft", "energy_above_hull_meV_per_atom": 60, "magnetic_order": "none"}, "notes_on_the_results": {"notes": ["The plasma frequency is 4.86 eV in the ab plane and 5.98 along c, with a root mean square of 5.26. On their own k-mesh, these sums have 0.40 states per eV and atom at the Fermi level.", "The resistivity times λ is 18.1 × 10⁻¹⁶ Ω m² in the ab plane and 11.8 along c, with a harmonic mean of 15.4."]}, "run_times": {"this_property": ["r²SCAN single point with band energies, 4 runs (5 atoms, 400 k-points): from 18 s (bands at 87 k-points) to 47 s (bands at 320 k-points) on 4 vCPUs (AMD EPYC), summing to 2.2 min.", "r²SCAN single point with band energies (5 atoms, 400 k-points, bands at 525 k-points): 12 s on 16 vCPUs (AMD EPYC).", "BoltzTraP2, band interpolation and Boltzmann transport, 3 runs (5 atoms, 5 bands): from 13 s (180 irreducible k-points) to 16 s (525 irreducible k-points) on 4 vCPUs (Intel Xeon), summing to 43 s.", "Together these used 15 vCPU-minutes."]}}